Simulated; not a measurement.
{"formula": "Bi2FeO(SeO3)2Cl3", "space_group": "P2_1/m", "property": "electronic permittivity and Born charges", "method": {"name": "HSE06 perturbation theory, with the ions held, on the structure from r²SCAN+U+rVV10 (U = 2.5 eV on Fe), in its magnetic order", "program": "dft", "known_error": "In our tests of HSE06 on 15 magnetic insulators, beside four in which it gave no value or didn't finish, the electronic permittivity was typically 6% from the measured one, and no crystal's mean error was much over 10%, except in two compounds of Eu, whose values were 20 and 51% too high, but no tested crystal was made of layers or chains."}, "notes": ["The indices and the reflectance, at normal incidence, hold well below the gap and above the vibrations, and the polarisability is by Clausius and Mossotti's relation. A single permittivity is a mean over directions, and the single index and the reflectance follow from the mean electronic permittivity. The principal indices are listed lowest first, and the birefringence is their spread.", "Tensors have x along a and y in the plane of a and b, and a Born tensor is that of the atom at its site's listed position, with a row for each direction of the field. An element's sites are numbered in the structure's order.", "The structure's stability wasn't tested in HSE06.", "The values leave out spin–orbit coupling.", "The remaining notes are on the crystal's structure and ground state.", "In our tests on oxides, the gap in r²SCAN with a U missed measured ones by 0.5 eV on average, and was about as often too wide as too narrow.", "r²SCAN+U+rVV10 can choose the wrong magnetic order, or give one to a crystal that really has none."], "structure": {"cell": {"a": 8.518, "b": 7.123, "c": 8.599, "beta": 107.11}, "sites": [["Bi", "2e", 0.2176, 0.25, 0.7717], ["Bi", "2e", 0.3083, 0.25, 0.2605], ["Fe", "2a", 0, 0, 0], ["Se", "2e", 0.7584, 0.25, 0.6781], ["Se", "2e", 0.8935, 0.25, 0.2889], ["Cl", "2e", 0.48, 0.25, 0.0275], ["Cl", "4f", 0.3824, 0.0142, 0.6182], ["O", "2e", 0.099, 0.25, 0.3759], ["O", "2e", 0.1059, 0.25, 0.0187], ["O", "2e", 0.934, 0.25, 0.6288], ["O", "4f", 0.1294, 0.5616, 0.8436], ["O", "4f", 0.2068, 0.562, 0.185]], "relaxed_in": "r²SCAN+U+rVV10 (U = 2.5 eV on Fe)", "starting_structure": "a measured one from the Crystallography Open Database"}, "values": {"electronic_permittivity": 4.66, "refractive_index": 2.16, "principal_refractive_indices": [2.101, 2.176, 2.199], "birefringence": 0.097, "reflectance_below_the_gap": 0.135, "electronic_polarisability_Å3_per_formula_unit": 32.7, "electronic_permittivity_tensor": [[4.63, 0, -0.15], [0, 4.83, 0], [-0.15, 0, 4.52]], "born_charges_e": [{"site": "Bi1", "mean": 5.02, "tensor": [[5.54, 0, -0.7], [0, 5.14, 0], [-0.53, 0, 4.38]]}, {"site": "Bi2", "mean": 4.98, "tensor": [[5.34, 0, 0.12], [0, 5.16, 0], [-0.11, 0, 4.45]]}, {"site": "Fe", "mean": 3.85, "tensor": [[3.42, 0.79, -0.19], [-0.06, 4.25, 0.2], [0.08, 0.29, 3.88]]}, {"site": "Se1", "mean": 3.51, "tensor": [[2.73, 0, -0.8], [0, 4.55, 0], [-0.39, 0, 3.25]]}, {"site": "Se2", "mean": 3.29, "tensor": [[2.91, 0, 0.91], [0, 4.11, 0], [0.43, 0, 2.85]]}, {"site": "Cl1", "mean": -1.34, "tensor": [[-1.46, 0, -0.07], [0, -0.34, 0], [-0.14, 0, -2.23]]}, {"site": "Cl2", "mean": -1.82, "tensor": [[-1.99, 0.8, 0.33], [0.83, -1.83, -0.35], [0.45, -0.27, -1.65]]}, {"site": "O1", "mean": -1.94, "tensor": [[-3.46, 0, -0.07], [0, -0.89, 0], [-0.37, 0, -1.48]]}, {"site": "O2", "mean": -2.81, "tensor": [[-2.33, 0, 0], [0, -3.3, 0], [-0.2, 0, -2.8]]}, {"site": "O3", "mean": -1.9, "tensor": [[-3.34, 0, -0.28], [0, -0.92, 0], [0.15, 0, -1.43]]}, {"site": "O4", "mean": -2.23, "tensor": [[-1.52, 0.59, 0.3], [-0.11, -3.44, 1.19], [0.76, 0.55, -1.74]]}, {"site": "O5", "mean": -2.28, "tensor": [[-1.17, 0.63, -0.08], [0.07, -3.61, -1.21], [-0.66, -0.75, -2.05]]}]}, "ground_state": {"method": "r²SCAN+U+rVV10", "program": "dft", "energy_above_hull_meV_per_atom": 0, "magnetic_order": "antiferromagnetic"}, "notes_on_the_results": {"notes": ["Light that passes straight through the layers has indices of 2.150 and 2.199, which differ by 0.049."]}, "run_times": {"this_property": ["HSE06 single point (30 atoms, 8 k-points, spin-polarised): 48 s on 16 vCPUs (Intel Xeon).", "HSE06 DFPT permittivity and Born charges with their ground state (30 atoms, 8 k-points, further k-points of its own for the field's response, spin-polarised): 17 min on 32 vCPUs (Intel Xeon).", "Together these used 9.0 vCPU-hours."]}}